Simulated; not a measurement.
{"material": "amorphous Ga₀.₈Ta₀.₂O₁.₇ on GaN", "family": "amorphous insulators on GaN and silicon carbide", "design": {"channel": "GaN", "host": "Ga", "guest": "Ta", "share": 0.2, "nitrogen": 0}, "what": "one periodic stack of amorphous Ga₀.₈Ta₀.₂O₁.₇ and GaN(0001), with two interfaces", "formula": "Ga155Ta9H18N120O84", "method": "Quenched from the melt with the learned potential PET-MAD, and partly relaxed in r²SCAN with the channel's inner planes held. The barriers use this stack's line-up, HSE06 edges for the channel, and dielectric-dependent PBE0 edges for the vibrating glass. The channel is two mirrored halves, whose backs are capped with hydrogen and face each other across a gap.", "check_against_measurements": {"summary": "Barriers for holes were compared with 18 photoemission values from three groups, mostly of simple oxides on GaN. A change of insulator within one group's values was 0.63 eV off, against 1.03 eV for predicting no change, but among the metal oxides alone it was hardly better than predicting no change. Barriers for electrons failed the same check (1.6 eV off, no better than no change), and oxynitrides, the interface's own dipole and the other properties are unchecked.", "properties": {"barrier for holes": {"bar": "missed, with an error in a change of 0.63 eV, where 0.5 was allowed and predicting no change gives 1.03", "least_change_taken_as_resolved": "0.65 eV"}}, "failed": {"barrier for electrons": "an error in a change of 1.63 eV, against a bar of 0.50 and 1.60 for predicting no change"}}, "known_limit": "Against 12 measured cases on GaN and SiC, ten of this method's conduction edges were within about 0.8 eV, as often high as low. MgO's was about 3 eV too low, and that of an oxide of Al and Ti 1.5 eV too high. So a change in the barrier for electrons between insulators was no better than predicting none.", "caveats": ["By our own rule, a cell is partly crystallised if its cations' strongest Bragg peak is over half a perfect crystal's. Glassy ones have 0.15 to 0.4 of it, and some lie between.", "The hybrid's gaps of these glasses can miss those of real films by about 2 eV either way. Silica's is 9.9 eV against a measured 8.9 (Afanas'ev and Stesmans, 2000), and MgO's barriers on GaN are 2.3 eV for holes and 0.1 for electrons, against a measured 1.2 and 2.8 (Supardan and colleagues, 2019)."], "against_photoemission": "This very pair wasn't compared. In the check's Ga₂O₃ on GaN, the insulator's conduction edge over the channel's valence edge is 0.38 eV below one group's measured value, and the barrier for holes is within 0.1 eV of one group's measured value. This design may miss by another amount.", "quench_ps": 14.1, "partly_crystallised": false, "strongest_bragg_peak_of_the_cations": 0.152, "barriers_ev": {"electrons": 0.471, "holes": 1.838}, "r2scan_gap_at_one_k_point_ev": 2.423, "largest_force_left_ev_angstrom": 0.099, "structure_from_learned_potential": {"lattice_angstrom": [[9.567, 5.524, 0.0], [-9.567, 5.524, 0.0], [0.0, 0.0, 46.549]], "sites_fractional": [["Ga", 0.9993, 0.4989, 0.6009], ["Ga", 0.1659, 0.8311, 0.6039], ["Ga", 0.0034, 0.9999, 0.6025], ["Ga", 0.1637, 0.3323, 0.604], ["Ga", 0.3328, 0.6657, 0.6006], ["Ga", 0.333, 0.1711, 0.6013], ["Ga", 0.5002, 0.5024, 0.6004], ["Ga", 0.6647, 0.8326, 0.6044], ["Ga", 0.4952, 0.9973, 0.6028], ["Ga", 0.6643, 0.3319, 0.6008], ["Ga", 0.8335, 0.6643, 0.6028], ["Ga", 0.8353, 0.1684, 0.6036], ["N", 0.1663, 0.6675, 0.5885], ["N", 0.3287, 0.0001, 0.5894], ["N", 0.165, 0.1679, 0.5885], ["N", 0.3302, 0.4969, 0.5884], ["N", 0.4993, 0.8343, 0.5885], ["N", 0.5001, 0.3349, 0.5876], ["N", 0.6699, 0.6688, 0.5888], ["N", 0.834, 0.9995, 0.5906], ["N", 0.6648, 0.1633, 0.5899], ["N", 0.8322, 0.4984, 0.5883], ["N", 0.0, 0.8309, 0.5892], ["N", 0.9995, 0.3331, 0.5883], ["Ga", 0.1666, 0.6673, 0.5467], ["Ga", 0.3323, 0.9996, 0.5472], ["Ga", 0.1662, 0.1672, 0.5469], ["Ga", 0.3321, 0.4988, 0.5467], ["Ga", 0.5005, 0.8338, 0.547], ["Ga", 0.4999, 0.3335, 0.5462], ["Ga", 0.6678, 0.6676, 0.5471], ["Ga", 0.8333, 0.9997, 0.5479], ["Ga", 0.6667, 0.1658, 0.5474], ["Ga", 0.8333, 0.5003, 0.5466], ["Ga", 0.0003, 0.8329, 0.5473], ["Ga", 0.0003, 0.333, 0.5469], ["N", 0.0, 0.5, 0.5332], ["N", 0.1667, 0.8333, 0.5332], ["N", 0.0, 0.0, 0.5332], ["N", 0.1667, 0.3333, 0.5332], ["N", 0.3333, 0.6667, 0.5332], ["N", 0.3333, 0.1667, 0.5332], ["N", 0.5, 0.5, 0.5332], ["N", 0.6667, 0.8333, 0.5332], ["N", 0.5, 0.0, 0.5332], ["N", 0.6667, 0.3333, 0.5332], ["N", 0.8333, 0.6667, 0.5332], ["N", 0.8333, 0.1667, 0.5332], ["Ga", 0.0, 0.5, 0.4912], ["Ga", 0.1667, 0.8333, 0.4912], ["Ga", 0.0, 0.0, 0.4912], ["Ga", 0.1667, 0.3333, 0.4912], ["Ga", 0.3333, 0.6667, 0.4912], ["Ga", 0.3333, 0.1667, 0.4912], ["Ga", 0.5, 0.5, 0.4912], ["Ga", 0.6667, 0.8333, 0.4912], ["Ga", 0.5, 0.0, 0.4912], ["Ga", 0.6667, 0.3333, 0.4912], ["Ga", 0.8333, 0.6667, 0.4912], ["Ga", 0.8333, 0.1667, 0.4912], ["N", 0.1667, 0.6667, 0.4774], ["N", 0.3333, 1.0, 0.4774], ["N", 0.1667, 0.1667, 0.4774], ["N", 0.3333, 0.5, 0.4774], ["N", 0.5, 0.8333, 0.4774], ["N", 0.5, 0.3333, 0.4774], ["N", 0.6667, 0.6667, 0.4774], ["N", 0.8333, 1.0, 0.4774], ["N", 0.6667, 0.1667, 0.4774], ["N", 0.8333, 0.5, 0.4774], ["N", 0.0, 0.8333, 0.4774], ["N", 1.0, 0.3333, 0.4774], ["Ga", 0.1667, 0.6667, 0.4354], ["Ga", 0.3333, 1.0, 0.4354], ["Ga", 0.1667, 0.1667, 0.4354], ["Ga", 0.3333, 0.5, 0.4354], ["Ga", 0.5, 0.8333, 0.4354], ["Ga", 0.5, 0.3333, 0.4354], ["Ga", 0.6667, 0.6667, 0.4354], ["Ga", 0.8333, 1.0, 0.4354], ["Ga", 0.6667, 0.1667, 0.4354], ["Ga", 0.8333, 0.5, 0.4354], ["Ga", 0.0, 0.8333, 0.4354], ["Ga", 1.0, 0.3333, 0.4354], ["N", 0.0, 0.5, 0.4216], ["N", 0.1667, 0.8333, 0.4216], ["N", 0.0, 0.0, 0.4216], ["N", 0.1667, 0.3333, 0.4216], ["N", 0.3333, 0.6667, 0.4216], ["N", 0.3333, 0.1667, 0.4216], ["N", 0.5, 0.5, 0.4216], ["N", 0.6667, 0.8333, 0.4216], ["N", 0.5, 0.0, 0.4216], ["N", 0.6667, 0.3333, 0.4216], ["N", 0.8333, 0.6667, 0.4216], ["N", 0.8333, 0.1667, 0.4216], ["Ga", 0.0, 0.5, 0.3796], ["Ga", 0.1667, 0.8333, 0.3796], ["Ga", 0.0, 0.0, 0.3796], ["Ga", 0.1667, 0.3333, 0.3796], ["Ga", 0.3333, 0.6667, 0.3796], ["Ga", 0.3333, 0.1667, 0.3796], ["Ga", 0.5, 0.5, 0.3796], ["Ga", 0.6667, 0.8333, 0.3796], ["Ga", 0.5, 0.0, 0.3796], ["Ga", 0.6667, 0.3333, 0.3796], ["Ga", 0.8333, 0.6667, 0.3796], ["Ga", 0.8333, 0.1667, 0.3796], ["N", 0.1667, 0.6667, 0.3658], ["N", 0.3333, 1.0, 0.3658], ["N", 0.1667, 0.1667, 0.3658], ["N", 0.3333, 0.5, 0.3658], ["N", 0.5, 0.8333, 0.3658], ["N", 0.5, 0.3333, 0.3658], ["N", 0.6667, 0.6667, 0.3658], ["N", 0.8333, 1.0, 0.3658], ["N", 0.6667, 0.1667, 0.3658], ["N", 0.8333, 0.5, 0.3658], ["N", 0.0, 0.8333, 0.3658], ["N", 1.0, 0.3333, 0.3658], ["H", 0.3333, 1.0, 0.3439], ["H", 0.1667, 0.1667, 0.3439], ["H", 0.3333, 0.5, 0.3439], ["H", 0.5, 0.8333, 0.3439], ["H", 0.6667, 0.6667, 0.3439], ["H", 0.6667, 0.1667, 0.3439], ["H", 0.8333, 0.5, 0.3439], ["H", 0.0, 0.8333, 0.3439], ["H", 1.0, 0.3333, 0.3439], ["Ga", 0.0077, 0.5013, 0.997], ["Ga", 0.169, 0.8352, 0.9999], ["Ga", 0.0006, 0.0013, 0.0009], ["Ga", 0.1717, 0.3368, 0.9991], ["Ga", 0.3367, 0.6747, 0.0016], ["Ga", 0.3313, 0.1644, 0.0005], ["Ga", 0.502, 0.4985, 0.0019], ["Ga", 0.6638, 0.8275, 0.0034], ["Ga", 0.5005, 0.0047, 0.0024], ["Ga", 0.6701, 0.3324, 0.9985], ["Ga", 0.8336, 0.6651, 0.9978], ["Ga", 0.8278, 0.1622, 0.998], ["N", 0.1667, 0.6683, 0.0141], ["N", 0.3315, 0.0002, 0.0153], ["N", 0.1659, 0.1695, 0.0141], ["N", 0.337, 0.5053, 0.0141], ["N", 0.5025, 0.8377, 0.0151], ["N", 0.5012, 0.3297, 0.0132], ["N", 0.6702, 0.664, 0.0152], ["N", 0.8324, 0.9991, 0.0137], ["N", 0.6696, 0.1683, 0.0146], ["N", 0.8389, 0.5005, 0.0117], ["N", 0.9999, 0.8327, 0.0129], ["N", 0.9985, 0.3297, 0.0116], ["Ga", 0.1659, 0.6666, 0.0556], ["Ga", 0.3325, 0.9998, 0.0563], ["Ga", 0.1667, 0.1675, 0.0558], ["Ga", 0.3336, 0.5006, 0.0558], ["Ga", 0.5, 0.8338, 0.0566], ["Ga", 0.5006, 0.3322, 0.0554], ["Ga", 0.6679, 0.666, 0.0563], ["Ga", 0.8338, 0.001, 0.0557], ["Ga", 0.6678, 0.1674, 0.0558], ["Ga", 0.8347, 0.5003, 0.0544], ["Ga", 0.9997, 0.8326, 0.0552], ["Ga", 0.9995, 0.3329, 0.0544], ["N", 0.0, 0.5, 0.0695], ["N", 0.1667, 0.8333, 0.0695], ["N", 0.0, 0.0, 0.0695], ["N", 0.1667, 0.3333, 0.0695], ["N", 0.3333, 0.6667, 0.0695], ["N", 0.3333, 0.1667, 0.0695], ["N", 0.5, 0.5, 0.0695], ["N", 0.6667, 0.8333, 0.0695], ["N", 0.5, 0.0, 0.0695], ["N", 0.6667, 0.3333, 0.0695], ["N", 0.8333, 0.6667, 0.0695], ["N", 0.8333, 0.1667, 0.0695], ["Ga", 0.0, 0.5, 0.1116], ["Ga", 0.1667, 0.8333, 0.1116], ["Ga", 0.0, 0.0, 0.1116], ["Ga", 0.1667, 0.3333, 0.1116], ["Ga", 0.3333, 0.6667, 0.1116], ["Ga", 0.3333, 0.1667, 0.1116], ["Ga", 0.5, 0.5, 0.1116], ["Ga", 0.6667, 0.8333, 0.1116], ["Ga", 0.5, 0.0, 0.1116], ["Ga", 0.6667, 0.3333, 0.1116], ["Ga", 0.8333, 0.6667, 0.1116], ["Ga", 0.8333, 0.1667, 0.1116], ["N", 0.1667, 0.6667, 0.1253], ["N", 0.3333, 1.0, 0.1253], ["N", 0.1667, 0.1667, 0.1253], ["N", 0.3333, 0.5, 0.1253], ["N", 0.5, 0.8333, 0.1253], ["N", 0.5, 0.3333, 0.1253], ["N", 0.6667, 0.6667, 0.1253], ["N", 0.8333, 1.0, 0.1253], ["N", 0.6667, 0.1667, 0.1253], ["N", 0.8333, 0.5, 0.1253], ["N", 0.0, 0.8333, 0.1253], ["N", 1.0, 0.3333, 0.1253], ["Ga", 0.1667, 0.6667, 0.1674], ["Ga", 0.3333, 1.0, 0.1674], ["Ga", 0.1667, 0.1667, 0.1674], ["Ga", 0.3333, 0.5, 0.1674], ["Ga", 0.5, 0.8333, 0.1674], ["Ga", 0.5, 0.3333, 0.1674], ["Ga", 0.6667, 0.6667, 0.1674], ["Ga", 0.8333, 1.0, 0.1674], ["Ga", 0.6667, 0.1667, 0.1674], ["Ga", 0.8333, 0.5, 0.1674], ["Ga", 0.0, 0.8333, 0.1674], ["Ga", 1.0, 0.3333, 0.1674], ["N", 0.0, 0.5, 0.1811], ["N", 0.1667, 0.8333, 0.1811], ["N", 0.0, 0.0, 0.1811], ["N", 0.1667, 0.3333, 0.1811], ["N", 0.3333, 0.6667, 0.1811], ["N", 0.3333, 0.1667, 0.1811], ["N", 0.5, 0.5, 0.1811], ["N", 0.6667, 0.8333, 0.1811], ["N", 0.5, 0.0, 0.1811], ["N", 0.6667, 0.3333, 0.1811], ["N", 0.8333, 0.6667, 0.1811], ["N", 0.8333, 0.1667, 0.1811], ["Ga", 0.0, 0.5, 0.2232], ["Ga", 0.1667, 0.8333, 0.2232], ["Ga", 0.0, 0.0, 0.2232], ["Ga", 0.1667, 0.3333, 0.2232], ["Ga", 0.3333, 0.6667, 0.2232], ["Ga", 0.3333, 0.1667, 0.2232], ["Ga", 0.5, 0.5, 0.2232], ["Ga", 0.6667, 0.8333, 0.2232], ["Ga", 0.5, 0.0, 0.2232], ["Ga", 0.6667, 0.3333, 0.2232], ["Ga", 0.8333, 0.6667, 0.2232], ["Ga", 0.8333, 0.1667, 0.2232], ["N", 0.1667, 0.6667, 0.2369], ["N", 0.3333, 1.0, 0.2369], ["N", 0.1667, 0.1667, 0.2369], ["N", 0.3333, 0.5, 0.2369], ["N", 0.5, 0.8333, 0.2369], ["N", 0.5, 0.3333, 0.2369], ["N", 0.6667, 0.6667, 0.2369], ["N", 0.8333, 1.0, 0.2369], ["N", 0.6667, 0.1667, 0.2369], ["N", 0.8333, 0.5, 0.2369], ["N", 0.0, 0.8333, 0.2369], ["N", 1.0, 0.3333, 0.2369], ["H", 0.3333, 1.0, 0.2588], ["H", 0.1667, 0.1667, 0.2588], ["H", 0.3333, 0.5, 0.2588], ["H", 0.5, 0.8333, 0.2588], ["H", 0.6667, 0.6667, 0.2588], ["H", 0.6667, 0.1667, 0.2588], ["H", 0.8333, 0.5, 0.2588], ["H", 0.0, 0.8333, 0.2588], ["H", 1.0, 0.3333, 0.2588], ["Ga", 0.9863, 0.7792, 0.7281], ["O", 0.7332, 0.4404, 0.8519], ["Ga", 0.2947, 0.1209, 0.8221], ["O", 0.2968, 0.1235, 0.8616], ["O", 0.07, 0.165, 0.6876], ["O", 0.4514, 0.6309, 0.695], ["Ga", 0.8964, 0.4622, 0.7195], ["Ga", 0.812, 0.97, 0.9467], ["O", 0.5801, 0.1574, 0.856], ["O", 0.7535, 0.8606, 0.9141], ["O", 0.9839, 0.9943, 0.9603], ["O", 0.3894, 0.2964, 0.808], ["O", 0.3025, 0.7205, 0.802], ["O", 0.6877, 0.3058, 0.9602], ["O", 0.6727, 0.2669, 0.7973], ["Ga", 0.8844, 0.8637, 0.8901], ["O", 0.5263, 0.2077, 0.9099], ["O", 0.8342, 0.7424, 0.8589], ["Ta", 0.9907, 0.2896, 0.6711], ["O", 0.5169, 0.5338, 0.8559], ["O", 0.6977, 0.5901, 0.9078], ["Ga", 0.2875, 0.6152, 0.7117], ["O", 0.853, 0.6524, 0.755], ["O", 0.2814, 0.7628, 0.6895], ["O", 0.4844, 0.0181, 0.9636], ["O", 0.8782, 0.8173, 0.798], ["O", 0.6844, 0.0778, 0.7524], ["Ga", 0.8221, 0.4836, 0.6605], ["Ta", 0.2623, 0.8139, 0.8306], ["Ga", 0.9958, 0.2274, 0.8259], ["O", 0.6187, 0.9719, 0.8115], ["Ga", 0.4187, 0.0743, 0.8819], ["O", 0.1485, 0.2371, 0.7629], ["O", 0.3232, 0.6513, 0.6402], ["Ta", 0.2204, 0.5233, 0.9387], ["Ga", 0.6795, 0.0492, 0.7121], ["O", 0.5181, 0.9626, 0.9153], ["O", 0.8583, 0.1943, 0.6426], ["Ga", 0.1904, 0.1448, 0.6633], ["O", 0.7803, 0.2347, 0.9042], ["O", 0.067, 0.5175, 0.9593], ["O", 0.7055, 0.3633, 0.7341], ["O", 0.4474, 0.307, 0.7491], ["Ga", 0.0038, 0.825, 0.6601], ["Ta", 0.604, 0.6497, 0.9362], ["O", 0.1403, 0.4852, 0.6869], ["O", 0.3558, 0.8943, 0.8635], ["O", 0.9968, 0.8326, 0.9149], ["O", 0.6377, 0.8179, 0.6426], ["O", 0.6986, 0.4948, 0.6874], ["O", 0.1011, 0.8768, 0.7593], ["O", 0.6012, 0.5923, 0.7368], ["O", 0.4314, 0.6057, 0.9231], ["O", 0.6587, 0.3556, 0.6401], ["Ga", 0.489, 0.6649, 0.6568], ["O", 0.1848, 0.8569, 0.9601], ["O", 0.1383, 0.6198, 0.8505], ["O", 0.2358, 0.7039, 0.9134], ["O", 0.3483, 0.2188, 0.6399], ["Ga", 0.9912, 0.7383, 0.7858], ["O", 0.9069, 0.0965, 0.7965], ["O", 0.9265, 0.5532, 0.8019], ["Ga", 0.886, 0.6399, 0.9248], ["O", 0.2497, 0.0264, 0.6824], ["Ga", 0.3346, 0.3328, 0.7723], ["Ga", 0.9144, 0.0091, 0.7072], ["O", 0.0037, 0.6421, 0.7086], ["O", 0.2153, 0.3807, 0.9608], ["O", 0.8638, 0.6618, 0.6428], ["Ga", 0.1552, 0.162, 0.8728], ["O", 0.0922, 0.8114, 0.8237], ["Ta", 0.3659, 0.9532, 0.6765], ["O", 0.9215, 0.3608, 0.7497], ["O", 0.1315, 0.4416, 0.9043], ["O", 0.8161, 0.6599, 0.9585], ["O", 0.9235, 0.5439, 0.8988], ["O", 0.7038, 0.8971, 0.7061], ["O", 0.4225, 0.752, 0.7395], ["O", 0.6478, 0.538, 0.8001], ["O", 0.1141, 0.0482, 0.8102], ["O", 0.5021, 0.5155, 0.6403], ["O", 0.3434, 0.7134, 0.9622], ["Ga", 0.4762, 0.4841, 0.8199], ["O", 0.371, 0.0093, 0.8121], ["Ga", 0.0765, 0.3587, 0.7632], ["Ta", 0.3506, 0.8658, 0.9363], ["O", 0.1448, 0.1309, 0.9109], ["Ga", 0.5676, 0.0953, 0.8193], ["Ga", 0.0952, 0.575, 0.8895], ["O", 0.2799, 0.1362, 0.9627], ["Ga", 0.3558, 0.649, 0.7728], ["O", 0.5333, 0.5118, 0.9633], ["Ga", 0.7332, 0.2571, 0.7611], ["Ga", 0.7563, 0.2959, 0.8697], ["Ga", 0.1644, 0.6308, 0.6599], ["Ga", 0.0306, 0.0382, 0.7752], ["O", 0.3937, 0.5152, 0.7877], ["O", 0.8961, 0.3167, 0.8431], ["O", 0.6597, 0.8086, 0.9636], ["O", 0.8648, 0.1573, 0.7018], ["Ga", 0.5127, 0.3704, 0.6573], ["O", 0.9127, 0.9743, 0.7454], ["O", 0.0796, 0.3928, 0.802], ["Ta", 0.6381, 0.1648, 0.9325], ["O", 0.156, 0.8006, 0.6454], ["O", 0.981, 0.0025, 0.8629], ["O", 0.8649, 0.372, 0.6847], ["Ta", 0.5727, 0.4223, 0.7202], ["Ga", 0.7251, 0.9792, 0.7816], ["Ga", 0.6858, 0.5668, 0.8681], ["O", 0.9546, 0.8617, 0.6959], ["O", 0.2859, 0.9772, 0.9136], ["Ga", 0.966, 0.8849, 0.8327], ["O", 0.4536, 0.9879, 0.6414], ["O", 0.5227, 0.0465, 0.7], ["Ga", 0.7374, 0.4461, 0.8121], ["O", 0.4302, 0.3302, 0.6927], ["O", 0.1464, 0.2805, 0.8482], ["O", 0.1375, 0.3074, 0.6431], ["O", 0.7855, 0.1126, 0.9584], ["O", 0.0483, 0.9909, 0.6409], ["Ga", 0.0191, 0.4871, 0.8248], ["Ta", 0.1536, 0.0085, 0.937], ["Ga", 0.5781, 0.7439, 0.7263], ["O", 0.6445, 0.797, 0.7683], ["O", 0.9978, 0.5, 0.641], ["O", 0.2136, 0.5204, 0.7471], ["Ga", 0.722, 0.6856, 0.7732]]}, "structure_after_r2scan": {"lattice_angstrom": [[9.567, 5.524, 0.0], [-9.567, 5.524, 0.0], [0.0, 0.0, 46.549]], "sites_fractional": [["Ga", 0.9993, 0.4991, 0.6012], ["Ga", 0.1672, 0.8318, 0.6038], ["Ga", 0.0057, 0.0009, 0.6027], ["Ga", 0.165, 0.3328, 0.6044], ["Ga", 0.3327, 0.6661, 0.601], ["Ga", 0.3351, 0.1721, 0.6013], ["Ga", 0.5007, 0.5025, 0.6006], ["Ga", 0.6653, 0.8329, 0.6045], ["Ga", 0.4963, 0.9977, 0.6029], ["Ga", 0.6661, 0.3332, 0.601], ["Ga", 0.8337, 0.6641, 0.6028], ["Ga", 0.8367, 0.1678, 0.6041], ["N", 0.1664, 0.6675, 0.5887], ["N", 0.3302, 0.0007, 0.5894], ["N", 0.1668, 0.1691, 0.5886], ["N", 0.3308, 0.4977, 0.5886], ["N", 0.4995, 0.8343, 0.5887], ["N", 0.5018, 0.336, 0.5875], ["N", 0.6704, 0.6691, 0.5889], ["N", 0.8355, 0.9995, 0.5907], ["N", 0.6666, 0.164, 0.5902], ["N", 0.8337, 0.4993, 0.5881], ["N", 0.001, 0.8312, 0.5893], ["N", 0.0004, 0.3334, 0.5888], ["Ga", 0.1667, 0.6672, 0.5468], ["Ga", 0.3325, 0.9997, 0.5473], ["Ga", 0.1665, 0.1675, 0.547], ["Ga", 0.3321, 0.4988, 0.5469], ["Ga", 0.5005, 0.8337, 0.5471], ["Ga", 0.5002, 0.3338, 0.5462], ["Ga", 0.6678, 0.6677, 0.5471], ["Ga", 0.8335, 0.9997, 0.548], ["Ga", 0.667, 0.1659, 0.5475], ["Ga", 0.8336, 0.5005, 0.5466], ["Ga", 0.0003, 0.833, 0.5473], ["Ga", 0.0004, 0.333, 0.5472], ["N", 0.0, 0.5, 0.5332], ["N", 0.1667, 0.8333, 0.5332], ["N", 0.0, 0.0, 0.5332], ["N", 0.1667, 0.3333, 0.5332], ["N", 0.3333, 0.6667, 0.5332], ["N", 0.3333, 0.1667, 0.5332], ["N", 0.5, 0.5, 0.5332], ["N", 0.6667, 0.8333, 0.5332], ["N", 0.5, 0.0, 0.5332], ["N", 0.6667, 0.3333, 0.5332], ["N", 0.8333, 0.6667, 0.5332], ["N", 0.8333, 0.1667, 0.5332], ["Ga", 0.0, 0.5, 0.4912], ["Ga", 0.1667, 0.8333, 0.4912], ["Ga", 0.0, 0.0, 0.4912], ["Ga", 0.1667, 0.3333, 0.4912], ["Ga", 0.3333, 0.6667, 0.4912], ["Ga", 0.3333, 0.1667, 0.4912], ["Ga", 0.5, 0.5, 0.4912], ["Ga", 0.6667, 0.8333, 0.4912], ["Ga", 0.5, 0.0, 0.4912], ["Ga", 0.6667, 0.3333, 0.4912], ["Ga", 0.8333, 0.6667, 0.4912], ["Ga", 0.8333, 0.1667, 0.4912], ["N", 0.1667, 0.6667, 0.4774], ["N", 0.3333, 1.0, 0.4774], ["N", 0.1667, 0.1667, 0.4774], ["N", 0.3333, 0.5, 0.4774], ["N", 0.5, 0.8333, 0.4774], ["N", 0.5, 0.3333, 0.4774], ["N", 0.6667, 0.6667, 0.4774], ["N", 0.8333, 1.0, 0.4774], ["N", 0.6667, 0.1667, 0.4774], ["N", 0.8333, 0.5, 0.4774], ["N", 0.0, 0.8333, 0.4774], ["N", 1.0, 0.3333, 0.4774], ["Ga", 0.1667, 0.6667, 0.4354], ["Ga", 0.3333, 1.0, 0.4354], ["Ga", 0.1667, 0.1667, 0.4354], ["Ga", 0.3333, 0.5, 0.4354], ["Ga", 0.5, 0.8333, 0.4354], ["Ga", 0.5, 0.3333, 0.4354], ["Ga", 0.6667, 0.6667, 0.4354], ["Ga", 0.8333, 1.0, 0.4354], ["Ga", 0.6667, 0.1667, 0.4354], ["Ga", 0.8333, 0.5, 0.4354], ["Ga", 0.0, 0.8333, 0.4354], ["Ga", 1.0, 0.3333, 0.4354], ["N", 0.0, 0.5, 0.4216], ["N", 0.1667, 0.8333, 0.4216], ["N", 0.0, 0.0, 0.4216], ["N", 0.1667, 0.3333, 0.4216], ["N", 0.3333, 0.6667, 0.4216], ["N", 0.3333, 0.1667, 0.4216], ["N", 0.5, 0.5, 0.4216], ["N", 0.6667, 0.8333, 0.4216], ["N", 0.5, 0.0, 0.4216], ["N", 0.6667, 0.3333, 0.4216], ["N", 0.8333, 0.6667, 0.4216], ["N", 0.8333, 0.1667, 0.4216], ["Ga", 0.0, 0.5, 0.3796], ["Ga", 0.1667, 0.8333, 0.3796], ["Ga", 0.0, 0.0, 0.3796], ["Ga", 0.1667, 0.3333, 0.3796], ["Ga", 0.3333, 0.6667, 0.3796], ["Ga", 0.3333, 0.1667, 0.3796], ["Ga", 0.5, 0.5, 0.3796], ["Ga", 0.6667, 0.8333, 0.3796], ["Ga", 0.5, 0.0, 0.3796], ["Ga", 0.6667, 0.3333, 0.3796], ["Ga", 0.8333, 0.6667, 0.3796], ["Ga", 0.8333, 0.1667, 0.3796], ["N", 0.1667, 0.6667, 0.3658], ["N", 0.3333, 1.0, 0.3658], ["N", 0.1667, 0.1667, 0.3658], ["N", 0.3333, 0.5, 0.3658], ["N", 0.5, 0.8333, 0.3658], ["N", 0.5, 0.3333, 0.3658], ["N", 0.6667, 0.6667, 0.3658], ["N", 0.8333, 1.0, 0.3658], ["N", 0.6667, 0.1667, 0.3658], ["N", 0.8333, 0.5, 0.3658], ["N", 0.0, 0.8333, 0.3658], ["N", 1.0, 0.3333, 0.3658], ["H", 0.3333, 1.0, 0.3439], ["H", 0.1667, 0.1667, 0.3439], ["H", 0.3333, 0.5, 0.3439], ["H", 0.5, 0.8333, 0.3439], ["H", 0.6667, 0.6667, 0.3439], ["H", 0.6667, 0.1667, 0.3439], ["H", 0.8333, 0.5, 0.3439], ["H", 0.0, 0.8333, 0.3439], ["H", 1.0, 0.3333, 0.3439], ["Ga", 0.0064, 0.5007, 0.9974], ["Ga", 0.1672, 0.8347, 0.0001], ["Ga", 0.9989, 0.0005, 0.0011], ["Ga", 0.1705, 0.3364, 0.9994], ["Ga", 0.3352, 0.6743, 0.0017], ["Ga", 0.3294, 0.1636, 0.0004], ["Ga", 0.5008, 0.4983, 0.0018], ["Ga", 0.6625, 0.8269, 0.0033], ["Ga", 0.4989, 0.0043, 0.0025], ["Ga", 0.6688, 0.3318, 0.9987], ["Ga", 0.8322, 0.6644, 0.9979], ["Ga", 0.8264, 0.1612, 0.9982], ["N", 0.1656, 0.6683, 0.0142], ["N", 0.33, 0.9998, 0.0152], ["N", 0.1646, 0.1688, 0.0141], ["N", 0.3359, 0.5053, 0.0141], ["N", 0.5015, 0.8375, 0.015], ["N", 0.4997, 0.3292, 0.013], ["N", 0.669, 0.6637, 0.0151], ["N", 0.831, 0.9983, 0.0137], ["N", 0.6685, 0.1677, 0.0145], ["N", 0.8375, 0.4999, 0.0118], ["N", 0.9984, 0.8322, 0.013], ["N", 0.9974, 0.3289, 0.0117], ["Ga", 0.1658, 0.6668, 0.0557], ["Ga", 0.3323, 0.9998, 0.0563], ["Ga", 0.1665, 0.1674, 0.0558], ["Ga", 0.3335, 0.5007, 0.0559], ["Ga", 0.4999, 0.8339, 0.0566], ["Ga", 0.5003, 0.3321, 0.0554], ["Ga", 0.6678, 0.666, 0.0563], ["Ga", 0.8335, 0.0009, 0.0558], ["Ga", 0.6677, 0.1673, 0.0559], ["Ga", 0.8344, 0.5003, 0.0545], ["Ga", 0.9995, 0.8325, 0.0552], ["Ga", 0.9993, 0.3327, 0.0545], ["N", 0.0, 0.5, 0.0695], ["N", 0.1667, 0.8333, 0.0695], ["N", 0.0, 0.0, 0.0695], ["N", 0.1667, 0.3333, 0.0695], ["N", 0.3333, 0.6667, 0.0695], ["N", 0.3333, 0.1667, 0.0695], ["N", 0.5, 0.5, 0.0695], ["N", 0.6667, 0.8333, 0.0695], ["N", 0.5, 0.0, 0.0695], ["N", 0.6667, 0.3333, 0.0695], ["N", 0.8333, 0.6667, 0.0695], ["N", 0.8333, 0.1667, 0.0695], ["Ga", 0.0, 0.5, 0.1116], ["Ga", 0.1667, 0.8333, 0.1116], ["Ga", 0.0, 0.0, 0.1116], ["Ga", 0.1667, 0.3333, 0.1116], ["Ga", 0.3333, 0.6667, 0.1116], ["Ga", 0.3333, 0.1667, 0.1116], ["Ga", 0.5, 0.5, 0.1116], ["Ga", 0.6667, 0.8333, 0.1116], ["Ga", 0.5, 0.0, 0.1116], ["Ga", 0.6667, 0.3333, 0.1116], ["Ga", 0.8333, 0.6667, 0.1116], ["Ga", 0.8333, 0.1667, 0.1116], ["N", 0.1667, 0.6667, 0.1253], ["N", 0.3333, 1.0, 0.1253], ["N", 0.1667, 0.1667, 0.1253], ["N", 0.3333, 0.5, 0.1253], ["N", 0.5, 0.8333, 0.1253], ["N", 0.5, 0.3333, 0.1253], ["N", 0.6667, 0.6667, 0.1253], ["N", 0.8333, 1.0, 0.1253], ["N", 0.6667, 0.1667, 0.1253], ["N", 0.8333, 0.5, 0.1253], ["N", 0.0, 0.8333, 0.1253], ["N", 1.0, 0.3333, 0.1253], ["Ga", 0.1667, 0.6667, 0.1674], ["Ga", 0.3333, 1.0, 0.1674], ["Ga", 0.1667, 0.1667, 0.1674], ["Ga", 0.3333, 0.5, 0.1674], ["Ga", 0.5, 0.8333, 0.1674], ["Ga", 0.5, 0.3333, 0.1674], ["Ga", 0.6667, 0.6667, 0.1674], ["Ga", 0.8333, 1.0, 0.1674], ["Ga", 0.6667, 0.1667, 0.1674], ["Ga", 0.8333, 0.5, 0.1674], ["Ga", 0.0, 0.8333, 0.1674], ["Ga", 1.0, 0.3333, 0.1674], ["N", 0.0, 0.5, 0.1811], ["N", 0.1667, 0.8333, 0.1811], ["N", 0.0, 0.0, 0.1811], ["N", 0.1667, 0.3333, 0.1811], ["N", 0.3333, 0.6667, 0.1811], ["N", 0.3333, 0.1667, 0.1811], ["N", 0.5, 0.5, 0.1811], ["N", 0.6667, 0.8333, 0.1811], ["N", 0.5, 0.0, 0.1811], ["N", 0.6667, 0.3333, 0.1811], ["N", 0.8333, 0.6667, 0.1811], ["N", 0.8333, 0.1667, 0.1811], ["Ga", 0.0, 0.5, 0.2232], ["Ga", 0.1667, 0.8333, 0.2232], ["Ga", 0.0, 0.0, 0.2232], ["Ga", 0.1667, 0.3333, 0.2232], ["Ga", 0.3333, 0.6667, 0.2232], ["Ga", 0.3333, 0.1667, 0.2232], ["Ga", 0.5, 0.5, 0.2232], ["Ga", 0.6667, 0.8333, 0.2232], ["Ga", 0.5, 0.0, 0.2232], ["Ga", 0.6667, 0.3333, 0.2232], ["Ga", 0.8333, 0.6667, 0.2232], ["Ga", 0.8333, 0.1667, 0.2232], ["N", 0.1667, 0.6667, 0.2369], ["N", 0.3333, 1.0, 0.2369], ["N", 0.1667, 0.1667, 0.2369], ["N", 0.3333, 0.5, 0.2369], ["N", 0.5, 0.8333, 0.2369], ["N", 0.5, 0.3333, 0.2369], ["N", 0.6667, 0.6667, 0.2369], ["N", 0.8333, 1.0, 0.2369], ["N", 0.6667, 0.1667, 0.2369], ["N", 0.8333, 0.5, 0.2369], ["N", 0.0, 0.8333, 0.2369], ["N", 1.0, 0.3333, 0.2369], ["H", 0.3333, 1.0, 0.2588], ["H", 0.1667, 0.1667, 0.2588], ["H", 0.3333, 0.5, 0.2588], ["H", 0.5, 0.8333, 0.2588], ["H", 0.6667, 0.6667, 0.2588], ["H", 0.6667, 0.1667, 0.2588], ["H", 0.8333, 0.5, 0.2588], ["H", 0.0, 0.8333, 0.2588], ["H", 1.0, 0.3333, 0.2588], ["Ga", 0.9883, 0.7628, 0.7256], ["O", 0.7228, 0.4371, 0.8525], ["Ga", 0.2868, 0.1206, 0.8215], ["O", 0.2941, 0.128, 0.8611], ["O", 0.0746, 0.1621, 0.6875], ["O", 0.4512, 0.637, 0.695], ["Ga", 0.875, 0.4467, 0.718], ["Ga", 0.8097, 0.9687, 0.9462], ["O", 0.5759, 0.1575, 0.8568], ["O", 0.753, 0.8612, 0.9135], ["O", 0.9802, 0.9911, 0.9605], ["O", 0.3774, 0.297, 0.8075], ["O", 0.3001, 0.7199, 0.803], ["O", 0.6843, 0.3038, 0.9604], ["O", 0.6618, 0.2627, 0.7977], ["Ga", 0.8815, 0.8608, 0.8891], ["O", 0.5235, 0.2067, 0.9103], ["O", 0.827, 0.7378, 0.8581], ["Ta", 0.9937, 0.2854, 0.6718], ["O", 0.5095, 0.5331, 0.8553], ["O", 0.693, 0.5893, 0.9075], ["Ga", 0.2865, 0.6185, 0.7121], ["O", 0.8454, 0.6425, 0.7522], ["O", 0.272, 0.7591, 0.6907], ["O", 0.4803, 0.0179, 0.9638], ["O", 0.8812, 0.8018, 0.7964], ["O", 0.6832, 0.0758, 0.753], ["Ga", 0.8265, 0.4882, 0.662], ["Ta", 0.2599, 0.8134, 0.8313], ["Ga", 0.9845, 0.229, 0.8267], ["O", 0.5996, 0.963, 0.8128], ["Ga", 0.4127, 0.0765, 0.882], ["O", 0.137, 0.2497, 0.7632], ["O", 0.3213, 0.6518, 0.6407], ["Ta", 0.2175, 0.5214, 0.9392], ["Ga", 0.6884, 0.0488, 0.7125], ["O", 0.5169, 0.9601, 0.9161], ["O", 0.8636, 0.1865, 0.6433], ["Ga", 0.201, 0.1492, 0.6638], ["O", 0.7768, 0.231, 0.9046], ["O", 0.0643, 0.5163, 0.9596], ["O", 0.6838, 0.3464, 0.7329], ["O", 0.4257, 0.2977, 0.7484], ["Ga", 0.0059, 0.8249, 0.6591], ["Ta", 0.6003, 0.6488, 0.9361], ["O", 0.1385, 0.4813, 0.6875], ["O", 0.3525, 0.8974, 0.8642], ["O", 0.993, 0.8292, 0.9143], ["O", 0.6369, 0.818, 0.6428], ["O", 0.6815, 0.4815, 0.6869], ["O", 0.1177, 0.8027, 0.7545], ["O", 0.5893, 0.5845, 0.7371], ["O", 0.4274, 0.6045, 0.9231], ["O", 0.6648, 0.3618, 0.6398], ["Ga", 0.4873, 0.6643, 0.6566], ["O", 0.1796, 0.8551, 0.96], ["O", 0.1352, 0.6196, 0.8515], ["O", 0.2314, 0.702, 0.9136], ["O", 0.3559, 0.2208, 0.6398], ["Ga", 0.991, 0.7227, 0.7829], ["O", 0.8916, 0.0938, 0.7973], ["O", 0.9165, 0.547, 0.8029], ["Ga", 0.8806, 0.6378, 0.9246], ["O", 0.2624, 0.0324, 0.6828], ["Ga", 0.3245, 0.3375, 0.7722], ["Ga", 0.927, 0.0062, 0.7082], ["O", 0.9702, 0.6176, 0.7008], ["O", 0.2129, 0.3789, 0.961], ["O", 0.8629, 0.6625, 0.6427], ["Ga", 0.1477, 0.1585, 0.8725], ["O", 0.0916, 0.8087, 0.8236], ["Ta", 0.3688, 0.9502, 0.6767], ["O", 0.9077, 0.3646, 0.7505], ["O", 0.1276, 0.4391, 0.9048], ["O", 0.8129, 0.6578, 0.9585], ["O", 0.9167, 0.5385, 0.8989], ["O", 0.7166, 0.8976, 0.7083], ["O", 0.4263, 0.7539, 0.7402], ["O", 0.6401, 0.5332, 0.7994], ["O", 0.1078, 0.0427, 0.8082], ["O", 0.5012, 0.516, 0.6404], ["O", 0.3401, 0.7124, 0.9623], ["Ga", 0.4706, 0.4854, 0.8192], ["O", 0.3641, 0.0098, 0.8124], ["Ga", 0.0667, 0.3722, 0.7636], ["Ta", 0.3469, 0.8644, 0.9363], ["O", 0.1367, 0.1258, 0.9106], ["Ga", 0.5577, 0.0946, 0.8202], ["Ga", 0.09, 0.5722, 0.8903], ["O", 0.275, 0.1338, 0.9626], ["Ga", 0.3493, 0.6534, 0.7728], ["O", 0.5295, 0.5114, 0.9631], ["Ga", 0.7187, 0.2518, 0.7613], ["Ga", 0.75, 0.297, 0.8711], ["Ga", 0.1607, 0.6284, 0.6605], ["Ga", 0.0219, 0.061, 0.7763], ["O", 0.3879, 0.519, 0.7873], ["O", 0.8884, 0.3173, 0.8441], ["O", 0.6579, 0.8077, 0.9634], ["O", 0.8765, 0.1577, 0.7047], ["Ga", 0.5184, 0.3748, 0.6578], ["O", 0.9552, 0.9624, 0.7445], ["O", 0.0688, 0.3931, 0.8027], ["Ta", 0.6344, 0.1621, 0.9329], ["O", 0.1587, 0.8016, 0.6454], ["O", 0.9814, 0.9949, 0.8614], ["O", 0.8533, 0.3537, 0.684], ["Ta", 0.5546, 0.4132, 0.7202], ["Ga", 0.7058, 0.9723, 0.7833], ["Ga", 0.6771, 0.5655, 0.8678], ["O", 0.9626, 0.859, 0.6952], ["O", 0.2835, 0.9775, 0.9139], ["Ga", 0.9622, 0.8737, 0.8313], ["O", 0.4553, 0.9852, 0.6416], ["O", 0.5271, 0.0357, 0.7], ["Ga", 0.7286, 0.4425, 0.8127], ["O", 0.415, 0.3321, 0.6918], ["O", 0.135, 0.2758, 0.8482], ["O", 0.1425, 0.3085, 0.6437], ["O", 0.7822, 0.11, 0.9586], ["O", 0.0567, 0.9941, 0.6409], ["Ga", 0.0124, 0.489, 0.8262], ["Ta", 0.148, 0.006, 0.937], ["Ga", 0.579, 0.7431, 0.7264], ["O", 0.6561, 0.8019, 0.7678], ["O", 0.9963, 0.4998, 0.6414], ["O", 0.2053, 0.5298, 0.7474], ["Ga", 0.7235, 0.681, 0.7723]]}, "definitions": "The barrier for holes is the channel's valence edge less the insulator's, and that for electrons is the insulator's conduction edge less the channel's. By our own rule, the glass's valence edge passes over one filled level for every 20 anions, which in oxides usually puts it 0.2 to 0.7 eV under the highest, and with nitrogen can put it further. Its conduction edge passes over up to as many empty levels that are spread over fewer than ten atoms.", "run_times": ["r²SCAN and HSE06 on the channel's crystal (4 atoms): 11 s on 16 vCPUs (Intel Xeon).", "melt, quench and vibrations of the glass with PET-MAD, 6 runs (119 atoms): 1,304 to 4,100 s each on 4 vCPUs (AMD EPYC, Intel Xeon).", "r²SCAN relaxation of the glass in the DFT code, 6 runs (119 atoms): 457 to 924 s each on 16 vCPUs (AMD EPYC, Intel Xeon).", "levels of the glass in the DFT code, once with HSE06 and twice with dielectric-dependent PBE0, 6 runs (119 atoms): 410 to 1,255 s each on 16 vCPUs (AMD EPYC, Intel Xeon).", "melt and quench of the insulator on the channel with PET-MAD, 10 runs (296 atoms): 1,293 to 9,352 s each on 16 vCPUs (AMD EPYC).", "r²SCAN relaxation of the stack in the DFT code, 10 runs (386 atoms): 459 to 924 s each on 16 vCPUs (Intel Xeon)."]}